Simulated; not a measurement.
{"material": "amorphous SiO₂/largely crystalline HfO₂ with an oxide layer of Ho, at 10.9×10¹⁴ cations/cm²", "family": "thinner and thicker dipole layers between amorphous silica and largely crystalline hafnia", "design": {"dopant": "Ho", "codopant": null, "share": 50, "cations": 12}, "added_cations_1e14_per_cm2": {"Ho": 10.88}, "method": "Learned potentials made this structure. NEP89 quenched the two films, and PET-MAD relaxed them, and then, with every mass set to 25 u, melted the middle of the stack at 5000 K, held it at 3200 K for 4.5 ps, cooled it to 1400 K in 9 ps and then to 100 K, and relaxed it. r²SCAN in our DFT code at 500 eV (PAW, Γ point, dipole correction) then relaxed it for up to 12 steps, towards 0.12 eV/Å. Atoms tagged 0 stayed where the potentials put them, and those tagged 2 moved as one body. The undoped stacks' and crystalline oxides' values were calculated beforehand in our DFT code, with the same PAW files. A threshold shift is the vacuum step of a blank, which is the same stack with a layer of HfO₂, less this stack's. The learned potential is poor for open 4f shells, so it melted Y in place of Ho, and only the DFT relaxation tells the two apart. There Ho is trivalent, with its 4f electrons held in the core, so their levels are left out of the gap. The blank's layer has as many cations as this one. What HSE06 adds to the blank is taken from a blank with eight. No cell was tested for whether bonds still join the silica to the hafnia.", "check_against_measurements": "At this dose the method failed its check. With La, Al and Y, mean shifts from the blank were 0.37 V off, where predicting no shift gives 0.29, though the three came out in the measured order. From the stack with no layer, which wasn't the check's zero, they were 0.20 V off. The measured values were interpolated or scaled from other doses, and the other elements and quantities are unchecked at this one. No measured shift was compared for Ho.", "limits": "There is no silicon channel, gate metal or fixed charge, and the layer was put at the interface by hand. The potentials have no explicit long-range electrostatics. PET-MAD's energies favour large dipoles more than r²SCAN's do, so it probably exaggerates differences between layers. The slab's free faces can set its gap. The melt's height is fixed by an assumed volume for each oxide, which the added thickness mostly repeats.", "note": "This is one small glass. Its step scatters from glass to glass by 0.6 to 1.2 V, depending on the layer, so only the mean of many is a prediction. A state's shares are as our DFT code divides it among the atoms, and another division would give other shares.", "caution": "Some of these results are doubtful; see the notes after them.", "zero_of_the_shifts": "The blank only adds HfO₂ to HfO₂, which should shift nothing, yet its vacuum step lies 0.41 ± 0.05 V from that of the stack with no layer, for an unknown cause. So the zero of these shifts is unsure by about that much, and those from the blank were mostly more negative than the measured ones.", "threshold_shift_of_all_cells_V": {"mean": -0.715, "standard_error": 0.075, "cells": 128, "mean_from_the_stack_with_no_layer": -0.305}, "r2SCAN": {"vacuum_step_hafnia_less_silica_eV": -0.836, "slab_gap_eV": 4.36, "highest_filled_state_shares": {"Si": 0.01, "O": 0.95, "Hf": 0.03, "Ho": 0.01}, "lowest_empty_state_shares": {"Si": 0.03, "O": 0.57, "Hf": 0.23, "Ho": 0.17}, "threshold_shift_V": -0.788, "largest_force_left_eV_per_angstrom": 0.055, "dopants": {"Ho": {"effective_coordination_number": 5.27, "oxygen_bond_angstrom": 2.245, "share_of_its_oxygens_on_Si": 0.43, "share_of_its_oxygens_on_Hf": 0.52}}, "Si_O_Si_bridges": 40, "oxygens_on_one_Si": 16, "O_O_bonds": 0}, "structure_from_the_learned_potentials": {"cell_angstrom": [10.5, 10.5, 31.0], "elements": "Si Si O O O O Si Si O Si Si Si O O Si O O O O O Si Si Si O Si Si O O Si Si O Si O O O O O Si Si O O O O O O O O O O O Si O Si O O O Si O O O Si O O O O O O O O Si Si O O O O O Hf Hf Hf O O O Hf O O O O O Hf O Hf O Hf O O O O Hf O O Hf O Hf Hf Hf O O Hf Hf O Hf O O O O O Hf O O O O O Hf Hf Hf O Hf O Hf O O O O O O Hf O O O O O Hf O Hf O O O O Ho O O Ho Ho O O O Ho Ho Ho O Ho Ho O O Ho O O O O O Ho Ho Ho O", "tags": "111011101000100000101010100111110001000011100110010010100101111001100101112111111212122221212121122212221112112222121112212121122211112222221121111111111111111111111111111111", "positions_angstrom": [[1.465, 1.675, 11.349], [8.131, 1.043, 9.478], [1.91, 5.716, 9.856], [2.651, 1.291, 7.48], [2.715, 1.3, 12.31], [9.655, 6.934, 12.21], [3.311, 10.355, 12.795], [8.625, 1.405, 6.37], [7.152, 6.368, 12.688], [2.862, 2.906, 7.41], [1.826, 6.92, 8.763], [10.411, 3.842, 6.32], [4.83, 0.002, 13.143], [6.499, 3.457, 7.644], [7.624, 4.631, 7.688], [4.256, 3.054, 6.489], [7.015, 5.874, 6.864], [8.949, 10.359, 5.948], [10.369, 9.764, 12.587], [7.37, 8.236, 5.822], [10.085, 6.8, 15.904], [3.783, 0.12, 7.517], [2.547, 4.25, 10.193], [3.461, 9.398, 6.486], [8.107, 7.546, 11.978], [7.291, 8.768, 9.028], [8.755, 1.414, 8.013], [8.258, 1.042, 13.075], [9.501, 0.574, 12.192], [7.697, 3.914, 10.541], [0.142, 1.787, 12.271], [3.321, 4.863, 12.992], [2.096, 7.242, 5.617], [6.136, 8.044, 8.138], [7.091, 1.838, 5.884], [3.135, 3.621, 14.037], [9.135, 4.276, 7.233], [0.604, 6.722, 6.104], [6.324, 7.329, 6.674], [3.176, 3.6, 8.869], [2.686, 4.121, 16.577], [10.195, 6.25, 17.459], [7.462, 2.394, 10.034], [7.843, 4.937, 9.251], [9.776, 2.42, 5.738], [7.649, 7.932, 10.422], [1.622, 8.368, 9.526], [1.421, 3.504, 6.903], [3.222, 7.095, 7.94], [8.955, 4.124, 11.497], [3.409, 7.758, 6.462], [8.639, 8.682, 8.069], [6.311, 4.977, 12.842], [4.869, 7.239, 5.953], [2.955, 9.294, 11.52], [10.0, 7.893, 5.839], [8.78, 8.806, 6.42], [1.574, 0.546, 10.151], [7.026, 10.352, 9.276], [6.346, 4.202, 11.444], [3.225, 2.959, 15.554], [7.452, 0.622, 15.923], [1.426, 3.203, 10.745], [5.224, 0.85, 7.293], [3.758, 9.966, 8.978], [7.164, 5.053, 17.04], [3.548, 4.38, 11.442], [0.204, 5.249, 5.484], [0.657, 6.54, 7.722], [2.486, 9.689, 9.994], [5.748, 2.313, 6.772], [9.179, 0.492, 10.57], [8.814, 3.993, 19.503], [6.051, 0.831, 20.005], [7.873, 2.534, 25.511], [10.137, 10.234, 16.932], [7.296, 2.668, 20.014], [4.862, 4.389, 21.396], [4.913, 7.709, 21.365], [3.534, 7.517, 19.575], [0.697, 0.715, 19.829], [2.623, 6.038, 25.505], [10.156, 7.812, 21.419], [10.314, 2.537, 25.454], [8.897, 9.444, 21.2], [7.875, 6.032, 25.506], [2.616, 9.538, 25.508], [10.268, 7.789, 23.497], [9.019, 7.786, 25.084], [0.931, 7.686, 19.89], [6.432, 9.534, 23.984], [8.364, 8.415, 18.571], [9.02, 0.783, 25.086], [0.897, 6.017, 21.885], [7.545, 4.28, 23.694], [6.158, 7.751, 19.728], [6.456, 2.539, 18.059], [3.766, 0.785, 25.084], [5.018, 0.784, 23.499], [7.548, 0.781, 23.698], [10.036, 1.312, 18.086], [5.019, 7.783, 23.497], [3.766, 7.787, 25.081], [3.769, 4.286, 25.085], [9.943, 0.745, 21.397], [6.237, 9.422, 21.809], [8.84, 2.502, 21.526], [1.183, 6.039, 23.978], [7.234, 9.546, 19.953], [6.083, 6.05, 21.923], [6.433, 6.033, 23.983], [7.546, 7.785, 23.696], [5.018, 4.284, 23.501], [10.27, 0.785, 23.498], [0.879, 9.569, 21.868], [10.315, 6.038, 25.451], [2.193, 6.065, 20.262], [7.789, 8.763, 12.932], [3.447, 1.11, 19.556], [2.296, 7.789, 23.69], [2.298, 0.788, 23.692], [3.744, 9.555, 21.352], [6.432, 2.531, 23.984], [7.933, 9.317, 16.788], [1.18, 9.538, 23.978], [0.877, 2.573, 21.712], [4.653, 0.882, 21.425], [10.31, 9.538, 25.453], [1.183, 2.537, 23.98], [2.621, 2.538, 25.51], [3.597, 2.635, 21.571], [6.291, 9.809, 18.035], [9.01, 6.192, 20.94], [8.572, 0.919, 19.456], [5.057, 9.534, 25.451], [9.02, 4.282, 25.081], [5.063, 2.534, 25.458], [5.065, 6.038, 25.457], [7.868, 9.534, 25.516], [2.297, 4.287, 23.694], [3.584, 6.041, 21.677], [9.938, 4.301, 21.251], [10.269, 4.283, 23.495], [2.112, 2.645, 20.059], [6.307, 8.57, 15.784], [3.2, 9.63, 17.542], [6.128, 4.437, 19.79], [4.857, 6.296, 16.751], [0.55, 4.236, 17.136], [6.903, 4.32, 14.212], [10.172, 5.379, 15.04], [6.761, 10.262, 13.926], [2.227, 9.522, 19.835], [4.803, 5.527, 13.311], [1.972, 5.795, 12.986], [3.436, 4.359, 19.614], [10.318, 4.878, 12.835], [1.702, 10.01, 15.958], [7.39, 2.915, 16.042], [0.911, 4.475, 19.796], [6.629, 6.413, 15.382], [4.81, 8.114, 17.803], [2.463, 9.586, 13.959], [8.613, 7.529, 15.824], [1.029, 8.1, 13.02], [6.149, 2.649, 21.795], [9.426, 2.761, 16.834], [0.682, 7.87, 15.296], [2.451, 1.546, 15.662], [4.772, 2.712, 16.145], [4.914, 0.98, 17.857], [8.086, 6.064, 18.885], [4.92, 4.421, 17.79], [1.213, 2.424, 18.186]]}, "structure_after_r2SCAN": {"cell_angstrom": [10.5, 10.5, 31.0], "elements": "Si Si O O O O Si Si O Si Si Si O O Si O O O O O Si Si Si O Si Si O O Si Si O Si O O O O O Si Si O O O O O O O O O O O Si O Si O O O Si O O O Si O O O O O O O O Si Si O O O O O Hf Hf Hf O O O Hf O O O O O Hf O Hf O Hf O O O O Hf O O Hf O Hf Hf Hf O O Hf Hf O Hf O O O O O Hf O O O O O Hf Hf Hf O Hf O Hf O O O O O O Hf O O O O O Hf O Hf O O O O Ho O O Ho Ho O O O Ho Ho Ho O Ho Ho O O Ho O O O O O Ho Ho Ho O", "tags": "111011101000100000101010100111110001000011100110010010100101111001100101112111111212122221212121122212221112112222121112212121122211112222221121111111111111111111111111111111", "positions_angstrom": [[1.459, 1.739, 11.262], [8.142, 1.034, 9.477], [1.85, 5.734, 9.84], [2.651, 1.291, 7.48], [2.724, 1.388, 12.199], [9.705, 7.108, 12.096], [3.346, 10.451, 12.648], [8.625, 1.405, 6.37], [7.211, 6.478, 12.609], [2.862, 2.906, 7.41], [1.826, 6.92, 8.763], [10.411, 3.842, 6.32], [4.89, 0.105, 12.799], [6.499, 3.457, 7.644], [7.624, 4.631, 7.688], [4.256, 3.054, 6.489], [7.015, 5.874, 6.864], [8.949, 10.359, 5.948], [10.375, 9.902, 12.667], [7.37, 8.236, 5.822], [10.013, 7.139, 15.684], [3.783, 0.12, 7.517], [2.55, 4.304, 10.151], [3.461, 9.398, 6.486], [8.146, 7.667, 11.915], [7.291, 8.768, 9.028], [8.755, 1.414, 8.013], [8.244, 1.205, 12.912], [9.51, 0.656, 12.133], [7.71, 3.932, 10.542], [0.136, 1.86, 12.157], [3.329, 5.132, 12.816], [2.096, 7.242, 5.617], [6.136, 8.044, 8.138], [7.091, 1.838, 5.884], [3.076, 3.872, 13.793], [9.135, 4.276, 7.233], [0.604, 6.722, 6.104], [6.324, 7.329, 6.674], [3.176, 3.6, 8.869], [2.522, 4.49, 16.269], [10.062, 6.604, 17.229], [7.511, 2.395, 10.066], [7.843, 4.937, 9.251], [9.776, 2.42, 5.738], [7.647, 7.93, 10.375], [1.591, 8.393, 9.471], [1.421, 3.504, 6.903], [3.222, 7.095, 7.94], [8.934, 4.205, 11.524], [3.409, 7.758, 6.462], [8.639, 8.682, 8.069], [6.277, 5.14, 12.695], [4.869, 7.239, 5.953], [2.877, 9.34, 11.462], [10.0, 7.893, 5.839], [8.78, 8.806, 6.42], [1.551, 0.596, 10.068], [7.026, 10.352, 9.276], [6.321, 4.295, 11.346], [3.054, 3.27, 15.323], [7.363, 0.958, 15.655], [1.439, 3.285, 10.721], [5.224, 0.85, 7.293], [3.758, 9.966, 8.978], [7.067, 5.413, 16.705], [3.603, 4.553, 11.317], [0.204, 5.249, 5.484], [0.657, 6.54, 7.722], [2.438, 9.722, 9.93], [5.748, 2.313, 6.772], [9.216, 0.438, 10.516], [8.714, 4.405, 19.083], [5.921, 1.249, 19.605], [7.702, 2.983, 25.073], [10.017, 10.561, 16.594], [7.184, 3.089, 19.621], [4.734, 4.838, 20.96], [4.743, 8.138, 20.933], [3.404, 7.958, 19.152], [0.554, 1.07, 19.42], [2.452, 6.487, 25.066], [10.009, 8.245, 20.975], [10.143, 2.985, 25.016], [8.743, 9.874, 20.822], [7.704, 6.481, 25.068], [2.445, 9.986, 25.07], [10.097, 8.238, 23.059], [8.848, 8.234, 24.645], [0.81, 8.139, 19.466], [6.261, 9.982, 23.545], [8.274, 8.781, 18.275], [8.849, 1.232, 24.648], [0.756, 6.454, 21.437], [7.374, 4.729, 23.256], [6.007, 8.159, 19.312], [6.337, 2.935, 17.71], [3.595, 1.234, 24.646], [4.848, 1.232, 23.061], [7.377, 1.23, 23.26], [9.926, 1.667, 17.708], [4.848, 8.232, 23.059], [3.596, 8.235, 24.643], [3.598, 4.734, 24.647], [9.805, 1.156, 20.977], [6.073, 9.849, 21.39], [8.708, 2.931, 21.117], [1.012, 6.487, 23.54], [7.083, 9.954, 19.586], [5.929, 6.494, 21.483], [6.262, 6.481, 23.544], [7.376, 8.234, 23.258], [4.848, 4.733, 23.062], [10.099, 1.234, 23.06], [0.733, 9.996, 21.44], [10.144, 6.486, 25.013], [2.057, 6.514, 19.824], [7.782, 8.901, 12.823], [3.322, 1.541, 19.166], [2.126, 8.238, 23.251], [2.127, 1.237, 23.254], [3.596, 9.992, 20.93], [6.261, 2.98, 23.546], [7.892, 9.656, 16.5], [1.009, 9.987, 23.54], [0.739, 3.013, 21.267], [4.501, 1.323, 21.003], [10.14, 9.987, 25.015], [1.012, 2.986, 23.542], [2.45, 2.986, 25.071], [3.459, 3.081, 21.176], [6.188, 10.184, 17.673], [8.87, 6.605, 20.54], [8.439, 1.323, 19.06], [4.886, 9.982, 25.013], [8.849, 4.731, 24.643], [4.892, 2.982, 25.019], [4.894, 6.486, 25.019], [7.697, 9.983, 25.078], [2.126, 4.736, 23.256], [3.427, 6.478, 21.249], [9.818, 4.73, 20.824], [10.098, 4.732, 23.057], [2.013, 3.099, 19.658], [6.256, 8.891, 15.482], [3.123, 10.048, 17.209], [6.048, 4.894, 19.372], [4.785, 6.666, 16.381], [0.41, 4.611, 16.891], [6.772, 4.482, 14.072], [10.136, 5.723, 14.806], [6.737, 10.461, 13.712], [2.111, 9.945, 19.415], [4.801, 5.81, 13.118], [1.997, 6.072, 12.792], [3.348, 4.788, 19.203], [10.364, 5.121, 12.691], [1.595, 10.352, 15.684], [7.323, 3.212, 15.778], [0.806, 4.904, 19.347], [6.577, 6.75, 15.076], [4.714, 8.505, 17.396], [2.581, 9.72, 13.881], [8.555, 7.864, 15.541], [1.1, 8.266, 12.95], [6.002, 3.093, 21.361], [9.353, 3.125, 16.465], [0.671, 8.165, 15.14], [2.25, 1.878, 15.369], [4.58, 3.014, 15.925], [4.813, 1.345, 17.523], [7.898, 6.434, 18.541], [4.84, 4.8, 17.409], [1.092, 2.784, 17.833]]}, "notes_on_the_results": {"known_limit": "Where our DFT code holds a lanthanide's 4f shell in the core, it uses pslibrary's PAW files with an added f projector. That projector was set by agreement with VASP, so a repeat in VASP isn't wholly independent. "}, "run_times": ["melt and quench of 2 cells with the learned potential PET-MAD, 64 runs (174 atoms): 2,765 to 5,926 s each on 4 vCPUs (AMD EPYC, Intel Xeon).", "r²SCAN relaxation in our DFT code, 128 runs (174 atoms): 174 to 1,104 s each on 16 vCPUs (AMD EPYC, Intel Xeon).", "HSE06 single point in our DFT code, 4 runs (174 atoms): 585 to 1,023 s each on 16 vCPUs (AMD EPYC, Intel Xeon)."]}